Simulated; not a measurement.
{"formula": "Sc3SbP", "space_group": "Pmmn", "property": "Bader charges", "method": {"name": "r²SCAN, with Bader's analysis of the density", "program": "our DFT code", "known_error": "In our tests on over 100 crystals, our DFT code's and VASP's mean charges of an element differed by 0.01 e in the median, and by about 0.3 e at most, in perchlorates, where our DFT code's match a calculation with all the electrons."}, "notes": ["A Bader charge is not an oxidation state: in a salt it's usually smaller, and in an alloy it also counts how the atoms share the space.", "Our own script averages the atoms' charges, and gives any maximum of the density on a bond between two like atoms of a non-metal or metalloid to those atoms.", "Electrons between the atoms, as in an electride, count as an atom's unless the density has a maximum there.", "The values leave out spin–orbit coupling."], "caution": "The crystal's structure or ground state is in some doubt; see the notes after the results.", "values": {"mean_charges_e": {"Sc": 1.4, "Sb": -1.94, "P": -2.24}, "mean_basin_volumes_Å3": {"Sc": 13.2, "Sb": 39.6, "P": 30.0}}, "structure": {"origin_choice": 2, "cell": {"a": 4.038, "b": 6.217, "c": 8.7}, "sites": [["Sc", "2a", 0.25, 0.25, 0.0862], ["Sc", "4e", 0.25, 0.0045, 0.6601], ["Sb", "2b", 0.25, 0.75, 0.1525], ["P", "2a", 0.25, 0.25, 0.4073]], "relaxed_in": "r²SCAN", "starting_structure": "a calculated one from the Alexandria database"}, "ground_state": {"method": "r²SCAN", "program": "our DFT code", "energy_above_hull_meV_per_atom": 62, "magnetic_order": "antiferromagnetic", "kind_of_order_is_decided_in_this_method": false}, "notes_on_the_results": {"notes": ["The remaining notes are on the crystal's structure and ground state.", "The crystal's relaxation began in space group P2_1/m with 10 atoms in the primitive cell, and ended within 0.03 Å of the higher symmetry of space group Pmmn.", "The magnetic order is undecided, since the lowest states are too close to rank with confidence. DFT often gives a metal weak moments that the real one lacks, so this one's may not be real."]}, "run_times": {"this_property": ["Our DFT code, r²SCAN single point with Bader charges (20 atoms, 192 k-points, spin-polarised): 89 s on 16 vCPUs (AMD EPYC)."]}}